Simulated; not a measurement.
{"formula": "BaV8O21", "space_group": "P-1", "property": "point defect", "of": {"defect": "V vacancy", "site": ["V", "2i", 0.4553, 0.1803, 0.0753]}, "method": {"name": "HSE06 supercell at one k-point, with the atoms held where r²SCAN left them after a search in PBEsol, and corrected for its size", "program": "VASP 6.6.1, with our DFT code for the band gap and the permittivities, and pydefect 0.10.1 for the correction"}, "notes": ["But for a few atoms, the crystal's cell is nearly 2 copies of a smaller one. The smaller cell's bands and phonon branches are folded into this one's zone, so a gap may be direct, or a state or mode lie at Γ, only by that folding.", "Each charge's spin was chosen at a k-point that splits degenerate levels, and in PBEsol unless another came close there, so a higher one may be the true one. Only the nearest neighbours are listed, so longer bonds may be left out.", "In such a compound of V, HSE06's gap may be too wide as well as too narrow, and the levels' depths err with it.", "The remaining notes are on the crystal's structure and ground state.", "The gap in r²SCAN is typically 20 to 30% too narrow, by our tests."], "caution": "Some of these results are doubtful; see the notes after them.", "values": {"host_band_gap_eV": 2.41, "stable_charges": [1, -1], "transition_levels": [{"charges": "+1/-1", "above_valence_band_eV": 0.84, "below_conduction_band_eV": 1.58}]}, "structure": {"cell": {"a": 7.108, "b": 7.745, "c": 14.863, "alpha": 89.04, "beta": 89.86, "gamma": 76.87}, "sites": [["Ba", "2i", 0.2364, 0.053, 0.689], ["V", "2i", 0.0445, 0.8197, 0.9249], ["V", "2i", 0.083, 0.6637, 0.5214], ["V", "2i", 0.0712, 0.6195, 0.7293], ["V", "2i", 0.1568, 0.3772, 0.9275], ["V", "2i", 0.3426, 0.625, 0.0725], ["V", "2i", 0.4306, 0.3813, 0.269], ["V", "2i", 0.4117, 0.3397, 0.4762], ["V", "2i", 0.4553, 0.1803, 0.0753], ["O", "1a", 0, 0, 0], ["O", "1d", 0.5, 0, 0], ["O", "2i", 0.0249, 0.9098, 0.8264], ["O", "2i", 0.0319, 0.8154, 0.4455], ["O", "2i", 0.0639, 0.7698, 0.6242], ["O", "2i", 0.0959, 0.6111, 0.0335], ["O", "2i", 0.1071, 0.5716, 0.8587], ["O", "2i", 0.1423, 0.4236, 0.4667], ["O", "2i", 0.1325, 0.4251, 0.6878], ["O", "2i", 0.1727, 0.3335, 0.2611], ["O", "2i", 0.1913, 0.2344, 0.0492], ["O", "2i", 0.1931, 0.2236, 0.8555], ["O", "2i", 0.303, 0.7777, 0.1427], ["O", "2i", 0.3086, 0.765, 0.9514], ["O", "2i", 0.321, 0.6861, 0.7428], ["O", "2i", 0.3526, 0.5862, 0.523], ["O", "2i", 0.3907, 0.5706, 0.3123], ["O", "2i", 0.3927, 0.4274, 0.1408], ["O", "2i", 0.4026, 0.3872, 0.9652], ["O", "2i", 0.4324, 0.191, 0.5536], ["O", "2i", 0.4489, 0.2289, 0.3752], ["O", "2i", 0.4837, 0.0892, 0.1734]], "relaxed_in": "r²SCAN", "starting_structure": "a calculated one from the Materials Project"}, "ground_state": {"method": "r²SCAN", "program": "our DFT code", "energy_above_hull_meV_per_atom": 9, "magnetic_order": "none"}, "notes_on_the_results": {"notes": ["Charges from +1 to −5 were calculated, in a supercell of 120 atoms whose images lie 9.2 Å apart. There, at one mean-value k-point, away from Γ, VASP relaxed 68 defect structures with PBEsol, and then, with r²SCAN, the best at each charge that the defect held. A relaxation stops, often at its first step in the second functional, once it is predicted to gain under 4 meV more in the first or 8 meV in the second, and that gain is counted. One that runs out of steps may have up to 50 meV left. The size correction (after Kumagai and Oba) uses a static permittivity of 13 to 31 by axis. Of two sites it is on the one that is lowest at a charge of −5, by 2.81 eV in PBEsol. Its other charges were started only there, and on another site its levels may differ. Of the eight sites that V has, only three were calculated.", "VASP then ran HSE06 on five of the defect's structures and on the perfect cell, with the atoms held. Those are the states that were stable in r²SCAN or might become so, and the hybrid hasn't tested any other charge. The valence-band top is the perfect cell's highest level, moved by r²SCAN's step from its k-point to the true top, and the gap of 2.4 eV is HSE06's by our DFT code.", "As the Fermi level rises through the gap, the defect's charge goes from +1 to −1. (+1/−1) lies 0.84 eV above the valence-band top and 1.58 eV below the conduction-band bottom. It takes more than one electron at once (negative U), and there the charge 0 lies 0.13 eV higher.", "Counting from the valence-band top, the study from r²SCAN's energies, in the same gap, has (+1/−1) at 0.78 eV.", "At a charge of −1, with two unpaired electrons and 97% of the atoms' spin on two O, one O atom nearby moves 1.6 Å, and then has 1 O at 1.21 Å. At a charge of +1, one O atom nearby moves 1.4 Å, into the empty site, and then has 2 O at 1.35 to 1.52 Å, while one other O atom moves 1.1 Å towards the site, and 4 atoms have between them formed 3 O–O bonds of 1.35 to 1.53 Å.", "At a charge of 0, HSE06 leaves a force of 1.5 eV/Å, net of any in the perfect cell, on an atom of a localised state that misses being stable by 0.13 eV, so that state might gain up to some tenths of an eV by relaxing.", "It didn't settle on every site, so a lower one may have been missed. At a charge of −3 or above, the vacancy's holes can bond the anions around it in many ways. So further starting structures brought those anions together, or moved one towards the empty site. The most promising new structures, if any, were also relaxed in r²SCAN, and count where it finds them clearly lower. A still lower one isn't ruled out."], "on_the_method": {"known_error": "This sort of defect wasn't checked systematically, but donors' levels deeper than 0.1 eV were 0.3 eV from measured ones on average, and anion vacancies' 0.5 eV."}}, "run_times": {"this_property": ["Our DFT code, r²SCAN single point (60 atoms, 18 k-points): 47 s on 4 vCPUs (Intel Xeon 6975P-C).", "Our DFT code, HSE06 single point (60 atoms, 12 k-points): 5.7 min on 32 vCPUs (Intel Xeon).", "Our DFT code, r²SCAN single point with band energies (60 atoms, 24 k-points, bands at 4 k-points): 18 s on 16 vCPUs (AMD EPYC).", "Our DFT code, r²SCAN DFPT Γ-point phonons, permittivity and Born charges with their ground state (60 atoms, 32 k-points, further k-points of its own for the field's response): 32 min on 16 vCPUs (AMD EPYC).", "pydefect, finite-size charge corrections, 74 runs: 2 to 5 s each on 4 vCPUs, summing to 3.3 min.", "Its runs, timed or not, include those on the perfect crystal, and the semilocal search for the defect's structures."]}}